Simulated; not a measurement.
{"pair": "S–Y", "atomic_numbers": [16, 39], "series": ["Short-range repulsion between S and another atom", "Short-range repulsion between Y and another atom"], "about": "The energy of two neutral atoms as they're pushed together, over that of the separate atoms in the same method. It sets how an ion scatters and slows in plasma etching, sputtering and implantation. Each value is that of the lowest electronic state found with the nuclei at rest. A real collision can be too fast to stay in that state, and can eject electrons, and in a solid the neighbours change the last few eV.", "method": "All-electron calculations in PySCF, spin-unrestricted, with scalar relativity (spin-free X2C), Gaussian nuclei, density fitting and no spin–orbit coupling. The basis is Dyall's uncontracted all-electron triple-zeta one, to which we added even-tempered diffuse functions, and d and f functions in its gaps. It has no counterpoise correction. Of the functionals, r²SCAN is the main one, and only ωB97M-V has a term for dispersion.", "search": "At each distance r²SCAN searched the spins and the numbers of filled σ, π, δ and φ orbitals, in the like double-zeta basis, with real orbitals and the symmetry C2v. It moved one electron at a time, tried the neighbouring distances' configurations and orbitals, and tried opposite spins on the two atoms. The other methods ranked up to twelve of its configurations within 2 eV of its lowest, in that basis. Its own lowest few and each of theirs were then run in the triple-zeta basis, where each method gives its lowest. They all start from r²SCAN's orbitals, so they can miss a state that it puts higher or lacks, as where Hartree–Fock would part the two spins further, or slide into another of the same symmetry. No solution's stability was tested, so one may be a saddle point, and too high. For each free atom, up to eight within 2 eV were run in every method. A d-block atom was also run from every high-spin filling of its s and d orbitals, and of their hybrids. Under about 100 eV, Hartree–Fock then made a like search of its own for the pair, and gives the lower of its two results. MP2 and CCSD(T) weren't run on that search's states.", "correlated_methods": "CCSD(T) is unrestricted MP2 in the triple-zeta basis, plus the difference between CCSD(T) and MP2 in the double-zeta one, without its highest empty orbitals. For the pair it's the lowest over the configurations that are lowest in r²SCAN, ωB97M-V or MP2. A run with an amplitude over 0.6 has broken down, and isn't counted, for the pair or for an atom. CCSD(T) also needs the same Hartree–Fock determinant in both bases. So under 100 eV it isn't given where a jump in the difference between their MP2 correlation energies suggests otherwise, as at about 0.2% of points. MP2 and CCSD(T) correlate the outer 17 of the 55 electrons, and are given only at distances where a gap still lies between those and the rest. In MP2 tests of four heavy pairs that freeze shallow shells, that raised the repulsion by up to 4% at 20 to 110 eV, and by up to 16% at a few eV.", "formulas": "ZBL, Kr–C and Molière aren't calculations of this pair. They're the general screened Coulomb formulas that simulators of sputtering and implantation use, with the last two on Firsov's screening length, as in SDTrimSP's manual (Mutzke et al., report IPP 2019-02).", "numerical_checks": "A sample of 89 pairs was searched again, about twice as widely. Atoms with open d shells are the hardest to search, and there is one such atom in 39 of those pairs, and two in 14. Of the sample's 1845 distances, the second search was over 0.05 eV lower at 5 (at worst by 0.08 eV, for Mg–La at 2.2 Å, or 4% of its energy of 2.11 eV), and the first at 4 (at worst by 0.12 eV, for Br–Zr at 2 Å, or 7.1% of its energy of -1.67 eV). At 24 test geometries of 12 pairs, a much finer grid, exact integrals on the same density, and dropping fewer nearly dependent functions each moved r²SCAN's repulsion by at most 0.004 eV, and at most 0.7%.", "lab_check": "This sort of pair hasn't been checked against measurements, which we have only for pairs of noble gases. Pairs of noble gases missed our check against 26 curves of 14 pairs, which were fitted to the scattering of fast beams between 1954 and 1974, and mostly come from one review (Leonas, Sov. Phys. Usp. 15, 266 (1973)). At the middles of those curves, from 0.4 to 78 eV, r²SCAN's closest approach is off by a mean 5.4% (the mark was 5%, the signed mean is +3.7% and the worst 13%), CCSD(T)'s by 5.4% and the ZBL formula's by 9.7%. In its changes between pairs, of a mean 0.61 Å, r²SCAN is off by 21% (the mark was a third), with the right sign in 219 of the 222 over 0.1 Å.", "doubts": ["Some of these results are doubtful; see the notes after them."], "free_atoms_in_r²SCAN": {"S": {"spin": 2, "highest_filled_level_eV": -6.39}, "Y": {"spin": 1, "highest_filled_level_eV": -3.2}}, "energies_eV": [{"distance_Å": 0.2, "r²SCAN": 11388.7, "LDA": 11367.6, "PBE0": 11385.0, "ωB97M-V": 11390.5, "Hartree–Fock": 11404.5, "MP2": 11399.8, "CCSD(T)": 11401.3, "ZBL": 11208.6, "Kr–C": 11123.1, "Molière": 10799.5}, {"distance_Å": 0.25, "r²SCAN": 6973.5, "LDA": 6957.1, "PBE0": 6970.6, "ωB97M-V": 6975.1, "Hartree–Fock": 6984.6, "MP2": 6980.5, "CCSD(T)": 6981.8, "ZBL": 6919.6, "Kr–C": 6933.8, "Molière": 6875.9}, {"distance_Å": 0.3, "r²SCAN": 4551.1, "LDA": 4537.3, "PBE0": 4548.8, "ωB97M-V": 4552.7, "Hartree–Fock": 4560.6, "MP2": 4556.4, "CCSD(T)": 4557.7, "ZBL": 4520.8, "Kr–C": 4573.8, "Molière": 4675.0}, {"distance_Å": 0.35, "r²SCAN": 3147.0, "LDA": 3134.5, "PBE0": 3145.1, "ωB97M-V": 3148.5, "Hartree–Fock": 3156.5, "MP2": 3152.3, "CCSD(T)": 3153.5, "ZBL": 3080.4, "Kr–C": 3140.2, "Molière": 3327.5}, {"distance_Å": 0.4, "r²SCAN": 2273.2, "LDA": 2261.8, "PBE0": 2271.9, "ωB97M-V": 2274.8, "Hartree–Fock": 2284.4, "MP2": 2279.9, "CCSD(T)": 2281.2, "ZBL": 2169.1, "Kr–C": 2222.4, "Molière": 2447.1}, {"distance_Å": 0.45, "r²SCAN": 1652.5, "LDA": 1643.3, "PBE0": 1651.5, "ωB97M-V": 1653.8, "Hartree–Fock": 1662.0, "MP2": 1657.3, "CCSD(T)": 1658.5, "ZBL": 1568.4, "Kr–C": 1611.4, "Molière": 1842.9}, {"distance_Å": 0.5, "r²SCAN": 1202.7, "LDA": 1195.3, "PBE0": 1201.9, "ωB97M-V": 1203.7, "Hartree–Fock": 1209.7, "MP2": 1205.4, "CCSD(T)": 1206.4, "ZBL": 1159.0, "Kr–C": 1192.1, "Molière": 1412.6}, {"distance_Å": 0.6, "r²SCAN": 683.3, "LDA": 677.8, "PBE0": 683.1, "ωB97M-V": 684.4, "Hartree–Fock": 689.5, "MP2": 685.2, "CCSD(T)": 686.2, "ZBL": 666.2, "Kr–C": 684.8, "Molière": 861.7}, {"distance_Å": 0.7, "r²SCAN": 424.9, "LDA": 420.3, "PBE0": 424.8, "ωB97M-V": 425.9, "Hartree–Fock": 431.1, "MP2": 426.5, "CCSD(T)": 427.5, "ZBL": 403.4, "Kr–C": 413.9, "Molière": 543.8}, {"distance_Å": 0.8, "r²SCAN": 277.7, "LDA": 273.9, "PBE0": 277.7, "ωB97M-V": 278.8, "Hartree–Fock": 284.0, "MP2": 279.4, "CCSD(T)": 280.3, "ZBL": 253.9, "Kr–C": 260.0, "Molière": 351.2}, {"distance_Å": 0.9, "r²SCAN": 183.4, "LDA": 179.8, "PBE0": 183.3, "ωB97M-V": 184.2, "Hartree–Fock": 189.5, "MP2": 184.8, "CCSD(T)": 185.7, "ZBL": 164.6, "Kr–C": 168.3, "Molière": 230.6}, {"distance_Å": 1.0, "r²SCAN": 119.6, "LDA": 116.6, "PBE0": 119.6, "ωB97M-V": 120.7, "Hartree–Fock": 124.9, "MP2": 121.0, "CCSD(T)": 121.8, "ZBL": 109.4, "Kr–C": 111.4, "Molière": 153.4}, {"distance_Å": 1.1, "r²SCAN": 77.23, "LDA": 74.74, "PBE0": 77.26, "ωB97M-V": 78.22, "Hartree–Fock": 82.05, "MP2": 78.28, "CCSD(T)": 79.15, "ZBL": 74.15, "Kr–C": 75.12, "Molière": 103.1}, {"distance_Å": 1.2, "r²SCAN": 50.27, "LDA": 48.03, "PBE0": 50.36, "ωB97M-V": 50.98, "Hartree–Fock": 54.7, "MP2": 51.11, "CCSD(T)": 51.79, "ZBL": 51.17, "Kr–C": 51.35, "Molière": 69.87}, {"distance_Å": 1.3, "r²SCAN": 32.83, "LDA": 30.77, "PBE0": 32.93, "ωB97M-V": 33.28, "Hartree–Fock": 36.54, "MP2": 33.25, "CCSD(T)": 33.84, "ZBL": 35.89, "Kr–C": 35.49, "Molière": 47.68}, {"distance_Å": 1.4, "r²SCAN": 20.93, "LDA": 18.81, "PBE0": 20.71, "ωB97M-V": 21.03, "Hartree–Fock": 24.4, "MP2": 21.03, "CCSD(T)": 21.58, "ZBL": 25.54, "Kr–C": 24.74, "Molière": 32.73}, {"distance_Å": 1.5, "r²SCAN": 12.28, "LDA": 10.51, "PBE0": 12.17, "ωB97M-V": 12.53, "Hartree–Fock": 15.57, "MP2": 12.49, "CCSD(T)": 13.06, "ZBL": 18.43, "Kr–C": 17.37, "Molière": 22.58}, {"distance_Å": 1.6, "r²SCAN": 6.039, "LDA": 4.484, "PBE0": 6.005, "ωB97M-V": 6.439, "Hartree–Fock": 9.199, "MP2": 6.244, "CCSD(T)": 6.831, "ZBL": 13.46, "Kr–C": 12.27, "Molière": 15.65}, {"distance_Å": 1.8, "r²SCAN": -1.296, "LDA": -2.575, "PBE0": -1.271, "ωB97M-V": -0.872, "Hartree–Fock": 1.439, "MP2": -1.13, "CCSD(T)": -0.604, "ZBL": 7.427, "Kr–C": 6.206, "Molière": 7.605}, {"distance_Å": 2.0, "r²SCAN": -4.539, "LDA": -5.625, "PBE0": -4.464, "ωB97M-V": -4.132, "Hartree–Fock": -2.157, "MP2": -4.385, "CCSD(T)": -3.954, "ZBL": 4.26, "Kr–C": 3.185, "Molière": 3.741}], "closest_approach": {"about": "The turning point of a head-on collision with that energy in the centre-of-mass frame, by interpolating each method's energies.", "values": [{"energy_eV": 1, "distance_Å": {"r²SCAN": 1.718, "LDA": 1.679, "PBE0": 1.718, "ωB97M-V": 1.732, "Hartree–Fock": 1.817, "MP2": 1.724, "CCSD(T)": 1.741, "ZBL": 2.578, "Kr–C": 2.355, "Molière": 2.379}, "formulas'_errors_in_%_of_r²SCAN's_distance": {"ZBL": 50.0, "Kr–C": 37.0, "Molière": 38.5}, "of_the_methods_but_Hartree–Fock": {"spread_in_%_of_r²SCAN's_distance": 3.6, "against_ZBL": "all stop the atoms closer together"}}, {"energy_eV": 3, "distance_Å": {"r²SCAN": 1.665, "LDA": 1.631, "PBE0": 1.665, "ωB97M-V": 1.675, "Hartree–Fock": 1.746, "MP2": 1.67, "CCSD(T)": 1.684, "ZBL": 2.133, "Kr–C": 2.018, "Molière": 2.063}, "formulas'_errors_in_%_of_r²SCAN's_distance": {"ZBL": 28.1, "Kr–C": 21.2, "Molière": 23.9}, "of_the_methods_but_Hartree–Fock": {"spread_in_%_of_r²SCAN's_distance": 3.2, "against_ZBL": "all stop the atoms closer together"}}, {"energy_eV": 10, "distance_Å": {"r²SCAN": 1.533, "LDA": 1.507, "PBE0": 1.532, "ωB97M-V": 1.538, "Hartree–Fock": 1.586, "MP2": 1.536, "CCSD(T)": 1.545, "ZBL": 1.698, "Kr–C": 1.659, "Molière": 1.724}, "formulas'_errors_in_%_of_r²SCAN's_distance": {"ZBL": 10.8, "Kr–C": 8.3, "Molière": 12.5}, "of_the_methods_but_Hartree–Fock": {"spread_in_%_of_r²SCAN's_distance": 2.5, "against_ZBL": "all stop the atoms closer together"}}, {"energy_eV": 30, "distance_Å": {"r²SCAN": 1.321, "LDA": 1.305, "PBE0": 1.321, "ωB97M-V": 1.323, "Hartree–Fock": 1.349, "MP2": 1.323, "CCSD(T)": 1.328, "ZBL": 1.352, "Kr–C": 1.346, "Molière": 1.423}, "formulas'_errors_in_%_of_r²SCAN's_distance": {"ZBL": 2.4, "Kr–C": 1.9, "Molière": 7.8}, "of_the_methods_but_Hartree–Fock": {"spread_in_%_of_r²SCAN's_distance": 1.7, "against_ZBL": "all stop the atoms closer together"}}, {"energy_eV": 100, "distance_Å": {"r²SCAN": 1.041, "LDA": 1.035, "PBE0": 1.041, "ωB97M-V": 1.043, "Hartree–Fock": 1.053, "MP2": 1.044, "CCSD(T)": 1.046, "ZBL": 1.023, "Kr–C": 1.027, "Molière": 1.108}, "formulas'_errors_in_%_of_r²SCAN's_distance": {"ZBL": -1.8, "Kr–C": -1.3, "Molière": 6.4}, "of_the_methods_but_Hartree–Fock": {"spread_in_%_of_r²SCAN's_distance": 1.1, "against_ZBL": "all stop the atoms farther apart"}}, {"energy_eV": 300, "distance_Å": {"r²SCAN": 0.782, "LDA": 0.778, "PBE0": 0.782, "ωB97M-V": 0.782, "Hartree–Fock": 0.787, "MP2": 0.783, "CCSD(T)": 0.784, "ZBL": 0.763, "Kr–C": 0.768, "Molière": 0.837}, "formulas'_errors_in_%_of_r²SCAN's_distance": {"ZBL": -2.4, "Kr–C": -1.7, "Molière": 7.1}, "of_the_methods_but_Hartree–Fock": {"spread_in_%_of_r²SCAN's_distance": 0.7, "against_ZBL": "all stop the atoms farther apart"}}, {"energy_eV": 1000, "distance_Å": {"r²SCAN": 0.531, "LDA": 0.53, "PBE0": 0.531, "ωB97M-V": 0.531, "Hartree–Fock": 0.532, "MP2": 0.531, "CCSD(T)": 0.531, "ZBL": 0.526, "Kr–C": 0.531, "Molière": 0.569}, "formulas'_errors_in_%_of_r²SCAN's_distance": {"ZBL": -1.0, "Kr–C": -0.1, "Molière": 7.2}, "of_the_methods_but_Hartree–Fock": {"spread_in_%_of_r²SCAN's_distance": 0.3, "against_ZBL": "all stop the atoms farther apart"}}, {"energy_eV": 3000, "distance_Å": {"r²SCAN": 0.357, "LDA": 0.3564, "PBE0": 0.3569, "ωB97M-V": 0.3571, "Hartree–Fock": 0.3575, "MP2": 0.3573, "CCSD(T)": 0.3574, "ZBL": 0.3536, "Kr–C": 0.3564, "Molière": 0.3664}, "formulas'_errors_in_%_of_r²SCAN's_distance": {"ZBL": -1.0, "Kr–C": -0.2, "Molière": 2.6}, "of_the_methods_but_Hartree–Fock": {"spread_in_%_of_r²SCAN's_distance": 0.3, "against_ZBL": "all stop the atoms farther apart"}}]}, "momentum_transfer_cross_section": {"about": "The classical scattering integral of 1 − cos θ over the impact area, at that energy in the centre-of-mass frame, by our own quadrature. A calculated curve counts only where it's positive, so the pair's attraction is left out. The nuclear stopping is the energy that the moving atom loses to one at rest, integrated over the impact area, and so is that area times half its loss in a head-on collision. It's for the elements' mean masses, and leaves out electronic stopping.", "values": [{"energy_eV": 100, "area_Å²": {"r²SCAN": 4.02, "LDA": 3.96, "PBE0": 4.02, "ωB97M-V": 4.04, "Hartree–Fock": 4.13, "MP2": 4.04, "CCSD(T)": 4.06, "ZBL": 3.91, "Kr–C": 3.93, "Molière": 4.52}, "formulas'_errors_in_%_of_r²SCAN's_area": {"ZBL": -2.9, "Kr–C": -2.1, "Molière": 12.3}, "nuclear_stopping": {"S on Y": {"energy_in_the_laboratory_eV": 136, "eV_Å²": {"r²SCAN": 213.0, "ZBL": 207.0}}, "Y on S": {"energy_in_the_laboratory_eV": 377, "eV_Å²": {"r²SCAN": 591.0, "ZBL": 574.0}}}}, {"energy_eV": 300, "area_Å²": {"r²SCAN": 2.4, "LDA": 2.38, "PBE0": 2.4, "ωB97M-V": 2.4, "Hartree–Fock": 2.43, "MP2": 2.41, "CCSD(T)": 2.41, "ZBL": 2.25, "Kr–C": 2.28, "Molière": 2.69}, "formulas'_errors_in_%_of_r²SCAN's_area": {"ZBL": -6.3, "Kr–C": -4.9, "Molière": 12.3}, "nuclear_stopping": {"S on Y": {"energy_in_the_laboratory_eV": 408, "eV_Å²": {"r²SCAN": 381.0, "ZBL": 357.0}}, "Y on S": {"energy_in_the_laboratory_eV": 1132, "eV_Å²": {"r²SCAN": 1060.0, "ZBL": 991.0}}}}, {"energy_eV": 1000, "area_Å²": {"r²SCAN": 1.15, "LDA": 1.14, "PBE0": 1.15, "ωB97M-V": 1.15, "Hartree–Fock": 1.16, "MP2": 1.15, "CCSD(T)": 1.15, "ZBL": 1.12, "Kr–C": 1.14, "Molière": 1.33}, "formulas'_errors_in_%_of_r²SCAN's_area": {"ZBL": -3.0, "Kr–C": -1.2, "Molière": 16.1}, "nuclear_stopping": {"S on Y": {"energy_in_the_laboratory_eV": 1361, "eV_Å²": {"r²SCAN": 609.0, "ZBL": 591.0}}, "Y on S": {"energy_in_the_laboratory_eV": 3773, "eV_Å²": {"r²SCAN": 1690.0, "ZBL": 1640.0}}}}, {"energy_eV": 3000, "area_Å²": {"r²SCAN": 0.549, "LDA": 0.547, "PBE0": 0.549, "ωB97M-V": 0.549, "Hartree–Fock": 0.551, "MP2": 0.55, "CCSD(T)": 0.55, "ZBL": 0.532, "Kr–C": 0.542, "Molière": 0.6}, "formulas'_errors_in_%_of_r²SCAN's_area": {"ZBL": -3.2, "Kr–C": -1.3, "Molière": 9.3}, "nuclear_stopping": {"S on Y": {"energy_in_the_laboratory_eV": 4082, "eV_Å²": {"r²SCAN": 873.0, "ZBL": 845.0}}, "Y on S": {"energy_in_the_laboratory_eV": 11319, "eV_Å²": {"r²SCAN": 2420.0, "ZBL": 2340.0}}}}]}, "electronic_states": {"about": "In r²SCAN. The screening is the energy as a share of the bare nuclei's repulsion. The spin is the excess of electrons with one spin over those with the other, or 2S. Where S² is well over S(S + 1), the determinant mixes several spin states, and its spin needn't be the true ground state's. Other methods' spins are given where their lowest configuration's differs. A dipole is positive if the second atom's end is. The next configuration's energy is over the lowest's, and is given only where one that was run lies within 1 eV. It has to differ in its numbers of σ, π, δ or φ electrons, or of doubly filled orbitals.", "values": [{"distance_Å": 0.2, "screening": 0.253, "electrons": "23 σ, 24 π, 8 δ", "spin": 1, "S²": 0.75, "highest_filled_level_eV": -2.74, "dipole_D": 0.2, "next_configuration_eV": 0.88, "starts_tried": 5}, {"distance_Å": 0.25, "screening": 0.194, "electrons": "23 σ, 24 π, 8 δ", "spin": 1, "S²": 0.75, "highest_filled_level_eV": -2.75, "dipole_D": -0.48, "next_configuration_eV": 0.85, "starts_tried": 6}, {"distance_Å": 0.3, "screening": 0.152, "electrons": "23 σ, 24 π, 8 δ", "spin": 1, "S²": 0.75, "highest_filled_level_eV": -2.64, "dipole_D": -1.47, "next_configuration_eV": 0.76, "starts_tried": 6}, {"distance_Å": 0.35, "screening": 0.123, "electrons": "23 σ, 24 π, 8 δ", "spin": 1, "S²": 0.75, "highest_filled_level_eV": -2.57, "dipole_D": -2.41, "next_configuration_eV": 0.76, "starts_tried": 6}, {"distance_Å": 0.4, "screening": 0.101, "electrons": "23 σ, 24 π, 8 δ", "spin": 1, "S²": 0.75, "highest_filled_level_eV": -2.56, "dipole_D": -3.09, "next_configuration_eV": 0.84, "starts_tried": 7}, {"distance_Å": 0.45, "screening": 0.0828, "electrons": "23 σ, 24 π, 8 δ", "spin": 1, "S²": 0.75, "highest_filled_level_eV": -4.64, "dipole_D": 1.1, "starts_tried": 7}, {"distance_Å": 0.5, "screening": 0.0669, "electrons": "24 σ, 23 π, 8 δ", "spin": 1, "S²": 0.75, "highest_filled_level_eV": -4.27, "dipole_D": 2.85, "starts_tried": 10}, {"distance_Å": 0.6, "screening": 0.0456, "electrons": "24 σ, 23 π, 8 δ", "spin": 1, "S²": 0.75, "highest_filled_level_eV": -4.04, "dipole_D": 3.54, "starts_tried": 11}, {"distance_Å": 0.7, "screening": 0.0331, "electrons": "24 σ, 23 π, 8 δ", "spin": 1, "S²": 0.75, "highest_filled_level_eV": -4.43, "dipole_D": 3.25, "next_configuration_eV": 0.68, "starts_tried": 14}, {"distance_Å": 0.8, "screening": 0.0247, "electrons": "24 σ, 24 π, 7 δ", "spin": 1, "S²": 0.75, "highest_filled_level_eV": -4.24, "dipole_D": 2.42, "starts_tried": 14}, {"distance_Å": 0.9, "screening": 0.0184, "electrons": "24 σ, 24 π, 7 δ", "spin": 1, "S²": 0.75, "highest_filled_level_eV": -2.86, "dipole_D": 1.9, "starts_tried": 16}, {"distance_Å": 1.0, "screening": 0.0133, "electrons": "25 σ, 24 π, 6 δ", "spin": 3, "S²": 3.75, "highest_filled_level_eV": -3.31, "dipole_D": 0.89, "next_configuration_eV": 0.6, "starts_tried": 17}, {"distance_Å": 1.1, "screening": 0.00945, "electrons": "25 σ, 24 π, 6 δ", "spin": 3, "S²": 3.75, "highest_filled_level_eV": -3.15, "dipole_D": 1.38, "starts_tried": 19}, {"distance_Å": 1.2, "screening": 0.00671, "electrons": "25 σ, 24 π, 6 δ", "spin": 3, "S²": 3.75, "highest_filled_level_eV": -2.54, "dipole_D": 1.51, "spin_in_other_methods": {"LDA": 1, "ωB97M-V": 1, "CCSD(T)": 1}, "next_configuration_eV": 0.27, "starts_tried": 21}, {"distance_Å": 1.3, "screening": 0.00475, "electrons": "26 σ, 24 π, 5 δ", "spin": 3, "S²": 3.75, "highest_filled_level_eV": -3.0, "dipole_D": -1.63, "spin_in_other_methods": {"LDA": 1, "PBE0": 1, "ωB97M-V": 1, "MP2": 1, "CCSD(T)": 1}, "next_configuration_eV": 0.28, "starts_tried": 22}, {"distance_Å": 1.4, "screening": 0.00326, "electrons": "27 σ, 24 π, 4 δ", "spin": 1, "S²": 0.76, "highest_filled_level_eV": -3.46, "dipole_D": -0.14, "next_configuration_eV": 0.12, "starts_tried": 17}, {"distance_Å": 1.5, "screening": 0.00205, "electrons": "27 σ, 24 π, 4 δ", "spin": 1, "S²": 0.75, "highest_filled_level_eV": -3.44, "dipole_D": 0.75, "starts_tried": 14}, {"distance_Å": 1.6, "screening": 0.00108, "electrons": "27 σ, 24 π, 4 δ", "spin": 1, "S²": 0.75, "highest_filled_level_eV": -3.53, "dipole_D": 1.68, "starts_tried": 14}, {"distance_Å": 1.8, "screening": -0.00026, "electrons": "27 σ, 24 π, 4 δ", "spin": 1, "S²": 0.75, "highest_filled_level_eV": -3.71, "dipole_D": 3.25, "starts_tried": 10}, {"distance_Å": 2.0, "screening": -0.00101, "electrons": "27 σ, 24 π, 4 δ", "spin": 1, "S²": 0.75, "highest_filled_level_eV": -3.98, "dipole_D": 4.54, "starts_tried": 11}]}, "convergence_with_the_basis": [{"distance_Å": 0.35, "r²SCAN_eV": {"double_zeta": 3169.0, "triple_zeta": 3147.0, "quadruple_zeta": 3144.3}, "triple_over_quadruple_in_%": 0.1}, {"distance_Å": 0.8, "r²SCAN_eV": {"double_zeta": 279.5, "triple_zeta": 277.7, "quadruple_zeta": 277.2}, "triple_over_quadruple_in_%": 0.2}, {"distance_Å": 1.3, "r²SCAN_eV": {"double_zeta": 33.19, "triple_zeta": 32.83, "quadruple_zeta": 32.74}, "triple_over_quadruple_in_%": 0.3}, {"distance_Å": 1.6, "r²SCAN_eV": {"double_zeta": 6.122, "triple_zeta": 6.039, "quadruple_zeta": 6.015}, "triple_over_quadruple_in_%": 0.4}], "against_VASP": {"about": "How close VASP's PAW files can come. These are other runs than those above: r²SCAN without spin and with Fermi smearing of 0.3 eV, for the pair and its atoms, so that both codes treat spin and occupations alike. The values are free energies. VASP had its PBE-made files, a cubic box of 11 Å and the stated cutoff. Its error is against PySCF with all electrons, and includes those of its frozen cores, its overlapping spheres, its cutoff and its box, and that of PySCF's basis. The box's reached 3.5% in tests with Cs, at 3 eV. VASP's error is given as a percentage only where the all-electron repulsion is over 3 eV. A null is a run that didn't converge or finish, as VASP's may not where its spheres overlap far.", "values": [{"distance_Å": 0.8, "all_electrons_eV": 277.3, "VASP_eV": {"S and Y_sv at 400 eV": 188.5, "S_h and Y_sv_GW at 900 eV": 249.8}, "error_in_%": {"S and Y_sv at 400 eV": -32.0, "S_h and Y_sv_GW at 900 eV": -9.9}}, {"distance_Å": 0.9, "all_electrons_eV": 183.0, "VASP_eV": {"S and Y_sv at 400 eV": 122.2, "S_h and Y_sv_GW at 900 eV": 180.5}, "error_in_%": {"S and Y_sv at 400 eV": -33.2, "S_h and Y_sv_GW at 900 eV": -1.3}}, {"distance_Å": 1.0, "all_electrons_eV": 119.6, "VASP_eV": {"S and Y_sv at 400 eV": 81.89, "S_h and Y_sv_GW at 900 eV": 118.6}, "error_in_%": {"S and Y_sv at 400 eV": -31.5, "S_h and Y_sv_GW at 900 eV": -0.9}}, {"distance_Å": 1.1, "all_electrons_eV": 77.44, "VASP_eV": {"S and Y_sv at 400 eV": 56.47, "S_h and Y_sv_GW at 900 eV": 76.57}, "error_in_%": {"S and Y_sv at 400 eV": -27.1, "S_h and Y_sv_GW at 900 eV": -1.1}}, {"distance_Å": 1.2, "all_electrons_eV": 50.04, "VASP_eV": {"S and Y_sv at 400 eV": 38.91, "S_h and Y_sv_GW at 900 eV": 49.34}, "error_in_%": {"S and Y_sv at 400 eV": -22.2, "S_h and Y_sv_GW at 900 eV": -1.4}}, {"distance_Å": 1.3, "all_electrons_eV": 32.42, "VASP_eV": {"S and Y_sv at 400 eV": 26.47, "S_h and Y_sv_GW at 900 eV": 31.97}, "error_in_%": {"S and Y_sv at 400 eV": -18.4, "S_h and Y_sv_GW at 900 eV": -1.4}}, {"distance_Å": 1.4, "all_electrons_eV": 20.45, "VASP_eV": {"S and Y_sv at 400 eV": 17.41, "S_h and Y_sv_GW at 900 eV": 20.19}, "error_in_%": {"S and Y_sv at 400 eV": -14.8, "S_h and Y_sv_GW at 900 eV": -1.2}}, {"distance_Å": 1.5, "all_electrons_eV": 11.84, "VASP_eV": {"S and Y_sv at 400 eV": 10.5, "S_h and Y_sv_GW at 900 eV": 11.67}, "error_in_%": {"S and Y_sv at 400 eV": -11.3, "S_h and Y_sv_GW at 900 eV": -1.4}}, {"distance_Å": 1.6, "all_electrons_eV": 5.668, "VASP_eV": {"S and Y_sv at 400 eV": 5.169, "S_h and Y_sv_GW at 900 eV": 5.531}, "error_in_%": {"S and Y_sv at 400 eV": -8.8, "S_h and Y_sv_GW at 900 eV": -2.4}}, {"distance_Å": 1.8, "all_electrons_eV": -1.639, "VASP_eV": {"S and Y_sv at 400 eV": -1.696, "S_h and Y_sv_GW at 900 eV": -1.722}}, {"distance_Å": 2.0, "all_electrons_eV": -4.871, "VASP_eV": {"S and Y_sv at 400 eV": -4.886, "S_h and Y_sv_GW at 900 eV": -4.91}}, {"distance_Å": 2.2, "all_electrons_eV": -5.913, "VASP_eV": {"S and Y_sv at 400 eV": -5.916, "S_h and Y_sv_GW at 900 eV": -5.922}}]}, "notes_on_the_results": {"doubts": ["At 1.2 Å a coupled-cluster amplitude is over 0.25, so one determinant describes the pair poorly, and MP2 and CCSD(T) are less sure there."]}, "run_times": ["a free atom's levels in PySCF, in r²SCAN and then Hartree–Fock, to choose its frozen core, 2 runs (1 atoms): 3 to 4 s each on 16 vCPUs (AMD EPYC).", "all-electron runs of a free atom in PySCF: a search of its configurations in r²SCAN, and then LDA, PBE0, ωB97M-V, Hartree–Fock, MP2 and CCSD(T), 2 runs (1 atoms): 8 to 101 s each on 16 vCPUs (AMD EPYC, Intel Xeon).", "all-electron runs of the pair at each distance in PySCF: a search of its configurations in r²SCAN, and then LDA, PBE0, ωB97M-V, Hartree–Fock, MP2 and CCSD(T) (2 atoms): 2,022 s on 32 vCPUs (Intel Xeon).", "a search of the pair's configurations, in all-electron Hartree–Fock in PySCF (2 atoms): 866 s on 16 vCPUs (Intel Xeon).", "all-electron runs of a free atom in PySCF, from each high-spin filling of its s and d orbitals: r²SCAN, LDA, PBE0, ωB97M-V, Hartree–Fock, MP2 and CCSD(T) (1 atoms): 120 s on 16 vCPUs (AMD EPYC).", "all-electron r²SCAN single points without spin in PySCF, of the pair and its atoms (2 atoms): 90 s on 16 vCPUs (AMD EPYC)."]}